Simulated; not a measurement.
{"formula": "AuScSnTe3", "space_group": "P2_1/m", "property": "band gap", "method": {"name": "HSE06, without phonons or spin–orbit coupling, but for the values that name the coupling", "program": "dft", "known_error": "In our tests on 27 semiconductors to which it gave under 1 eV, HSE06 missed the measured gap by 0.2 eV on average."}, "notes": ["HSE06's band edges were sought on its k-mesh, at points where the ground state's bands lie at or near their edges, and where its own levels pointed to a narrower gap. So a place that symmetry doesn't fix is usually taken from those bands, and is only rough.", "The change that spin–orbit coupling makes to the gap is from HSE06 made self-consistent with it.", "In our tests on 16 gaps under 4 eV, HSE06 with the coupling was 0.2 eV narrower than measured on average, and it can be 1 eV narrower in an ionic crystal.", "Coordinates of k are in the reciprocal axes of the conventional cell."], "structure": {"cell": {"a": 8.104, "b": 4.185, "c": 10.332, "beta": 107.69}, "sites": [["Au", "2e", 0.1063, 0.25, 0.0992], ["Sc", "2e", 0.7151, 0.25, 0.6807], ["Sn", "2e", 0.3014, 0.25, 0.7866], ["Te", "2e", 0.0484, 0.25, 0.343], ["Te", "2e", 0.5667, 0.25, 0.3783], ["Te", "2e", 0.7021, 0.25, 0.9649]], "relaxed_in": "r²SCAN+rVV10", "starting_structure": "a calculated one from the Alexandria database"}, "values": {"band_gap_eV": 0.67, "gap_type": "indirect", "valence_top_at": "near k = (0.23, 0.07, −0.27)", "conduction_bottom_at": "Γ", "least_direct_gap_eV": 0.84, "least_direct_gap_at": "Γ", "band_gap_with_spin_orbit_eV": 0.54, "least_direct_gap_with_spin_orbit_eV": 0.74}, "ground_state": {"method": "r²SCAN+rVV10", "program": "dft", "energy_above_hull_meV_per_atom": 72, "band_gap_eV": 0.35, "band_gap_with_spin_orbit_eV": 0.27, "magnetic_order": "none"}, "notes_on_the_results": {"notes": ["At their nearest, the two edges' k-points lie 0.24 Å⁻¹ apart.", "The coupling changes the ground state's gap by at most a third, and on average narrows its direct gaps by under a third of the least one, so the bands are taken not to be inverted by it."]}, "run_times": {"this_property": ["HSE06 single point with band energies, 3 runs (12 atoms): from 20 s (12 k-points, bands at 8 k-points) to 38 s (48 k-points, bands at 6 k-points) on 16 vCPUs (AMD EPYC), summing to 90 s.", "HSE06+SOC single point with band energies, 4 runs (12 atoms, 30 k-points): from 2.5 min (bands at 2 k-points) to 3.0 min (bands at 14 k-points) on 32 vCPUs (AMD EPYC), summing to 11 min.", "Together these used 6.4 vCPU-hours."]}}